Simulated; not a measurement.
{"formula": "LiSr2RhO6", "space_group": "Fm-3m", "property": "relaxed structure and formation energy", "method": {"name": "r²SCAN", "program": "dft", "known_error": "On oxides and halides in our tests, it missed measured formation enthalpies by 0.07 eV per atom and volumes by 1% on average. Its competing phases and elements may have used any of our builds. Put on one zero, their energies agreed within 0.13 meV per atom in nine of ten, but about one magnetic run in fifty ended in another state."}, "notes": ["The hull is built from a list of measured and predicted phases of these elements, in the same method. Most of those were relaxed by a learned potential and then loosely by DFT, which in a few left the potential's cell as it was.", "In our tests the cohesive energies of 22 transition metals missed by 0.4 eV per atom on average, and a compound carries its elements' errors in proportion.", "The states at the Fermi level are averaged over about 0.1 eV.", "The formation energy is relative to bcc Li, fcc Sr (ferromagnetic in r²SCAN, unlike the real metal; the moments lower that metal by about 8 meV per Sr atom), fcc Rh and O₂ molecules.", "Our list of phases has no other structure of this formula, so none was compared.", "Without a U, r²SCAN can turn an insulating oxide or halide with moments into a metal.", "The calculation leaves out spin–orbit coupling, which is strong on Rh, and can change or remove the moments, and with them the order and any gap.", "r²SCAN can give a metal moments that are too large, or that the real one lacks, and can choose the wrong order."], "values": {"formation_energy_eV_per_atom": -1.851, "energy_above_hull_meV_per_atom": 53, "cohesive_energy_eV_per_atom": 4.62, "band_gap_eV": 0.0, "states_at_fermi_level_per_eV_per_atom": 0.29, "unenhanced_sommerfeld_coefficient_mJ_per_K2_per_mol_of_atoms": 0.68, "density_g_per_cm3": 5.26, "volume_Å3_per_atom": 12.03, "magnetic_order": "ferromagnetic", "kind_of_order_is_decided_in_this_method": true, "net_moment_μB_per_formula_unit": 4.0, "dimensions_of_bonding": 3, "is_polar": false, "nearest_neighbours_Å": {"Rh–O": 1.91, "Li–O": 2.01, "Sr–O": 2.77}, "neighbours": {"Li": "6 O at 2.01 Å [LiO₆ octahedron]", "Sr": "12 O at 2.77 Å [SrO₁₂ cuboctahedron]", "Rh": "6 O at 1.91 Å [RhO₆ octahedron]", "O": "1 Rh at 1.91 Å, 1 Li at 2.01 Å and 4 Sr at 2.77 Å"}, "shortest_distances_of_other_pairs_Å": {"Li–Sr": 3.39, "Sr–Rh": 3.39, "Li–Rh": 3.92, "Sr–Sr": 3.92}, "lowest_mixture_of_other_formulas": [{"formula": "LiSr4Rh2O9", "space_group": "P321", "share_of_atoms": 0.457, "formation_energy_eV_per_atom": -2.171, "structure_is_by_analogy": true}, {"formula": "LiSr3RhO6", "space_group": "R-3c", "share_of_atoms": 0.314, "formation_energy_eV_per_atom": -2.304, "structure_is_by_analogy": true}, {"formula": "O2", "space_group": "C2/m", "share_of_atoms": 0.114, "formation_energy_eV_per_atom": -0.028, "structure_is_from": "the Materials Project"}, {"formula": "Li3RhO4", "space_group": "C2/m", "share_of_atoms": 0.114, "formation_energy_eV_per_atom": -1.613, "structure_is_from": "OQMD"}], "energy_above_that_mixture_meV_per_atom": 53}, "structure": {"cell": {"a": 7.836}, "sites": [["Li", "4a", 0, 0, 0], ["Sr", "8c", 0.25, 0.25, 0.25], ["Rh", "4b", 0.5, 0.5, 0.5], ["O", "24e", 0.2568, 0, 0]], "relaxed_in": "r²SCAN", "before_relaxation": {"source": "a calculated one from the Alexandria database", "space_group": "P2_1/c", "cell": {"a": 5.623, "b": 5.607, "c": 9.714, "beta": 125.23}, "sites": [["Li", "2a", 0, 0, 0], ["Sr", "4e", 0.2524, 0.0258, 0.7494], ["Rh", "2d", 0.5, 0, 0.5], ["O", "4e", 0.211, 0.0047, 0.2585], ["O", "4e", 0.2559, 0.7124, 0.0254], ["O", "4e", 0.3139, 0.2282, 0.0244]]}}, "notes_on_the_results": {"notes": ["DFT reaches this structure both by itself and after a learned potential has taken the relaxation's first steps. No distortion of lower symmetry was looked for, except any that an order of spins or orbitals brings, so the crystal may be unstable against one.", "The crystal's relaxation began in space group P2_1/c with 20 atoms in the primitive cell, and ended within 0.03 Å of the higher symmetry of space group Fm-3m.", "Through its 6 O, Li shares faces with 8 Sr, and corners with 6 Rh. Through its 12 O, Sr shares faces with 4 Li, 6 Sr and 4 Rh, and corners with 12 Sr. Through its 6 O, Rh shares faces with 8 Sr, and corners with 6 Li.", "It has no gap, as the valence and conduction bands overlap, by at least 0.61 eV."]}, "run_times": {"relaxation_and_ground_state": ["The learned potential PET-MAD, first guess at the structure, which DFT may not use (20 atoms): 17 s on 4 vCPUs (AMD EPYC).", "r²SCAN single point, 2 runs (20 atoms, 36 k-points, spin-polarised): 16 to 21 s each on 4 vCPUs (Intel Xeon).", "r²SCAN single point, 12 runs: from 9 s (20 atoms, 120 k-points, light settings) to 57 s (40 atoms, 54 k-points, spin-polarised, light settings) on 16 vCPUs (Intel Xeon), summing to 5.3 min.", "r²SCAN relaxation, 7 runs (spin-polarised): from 16 s (20 atoms, 75 k-points, 5 steps) to 4.6 min (40 atoms, 96 k-points, 8 steps) on 16 vCPUs (Intel Xeon), summing to 15 min.", "r²SCAN single point with band energies, 4 runs (10 atoms, 9×9×9 k-mesh, spin-polarised): from 15 s (bands at 52 k-points) to 28 s (bands at 476 k-points) on 16 vCPUs (Intel Xeon), summing to 78 s.", "Together these used 5.9 vCPU-hours."]}}